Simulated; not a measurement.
{"formula": "KTlRuF6", "space_group": "I-4m2", "property": "magnetic ground state among collinear orders", "method": {"name": "r²SCAN", "program": "dft", "known_error": "On insulators without a U in our tests, it told rightly whether a magnet has a net moment or is an antiferromagnet in 124 of 135, missed measured ordered moments by 0.4 μB on average, and gave an order to 9 of 22 that really have none. Its competing phases and elements may have used any of our builds. Put on one zero, their energies agreed within 0.13 meV per atom in nine of ten, but about one magnetic run in fifty ended in another state."}, "notes": ["The moments are spins alone, and a site's is that within a sphere whose radius is about 0.4 of its atom's shortest bond. That holds only a third to three quarters of a 4d or 5d ion's spin.", "A label such as F2 counts that element's sites, in the structure's order.", "The values with spin–orbit coupling rest on a further run, with no atom moved and the spins started along c. All the others leave it out.", "The magnetic orders were compared without spin–orbit coupling, which is strong on Ru, and can change which is lowest."], "caution": "Some of these results are doubtful; see the notes after them.", "structure": {"cell": {"a": 6.125, "c": 8.001}, "sites": [["K", "2a", 0, 0, 0], ["Tl", "2b", 0, 0, 0.5], ["Ru", "2c", 0, 0.5, 0.25], ["F", "4f", 0, 0.5, 0.0146], ["F", "8h", 0.2249, 0.7249, 0.25]], "relaxed_in": "r²SCAN", "starting_structure": "a calculated one, made by putting other elements into a structure from the Materials Project or the Crystallography Open Database and relaxing it with the learned potential PET-OMat"}, "values": {"magnetic_order": "antiferromagnetic", "kind_of_order_is_decided_in_this_method": true, "net_moment_μB_per_formula_unit": 0.0, "site_moments_μB": {"Ru": [1.15, -1.15], "F2": [0.03, -0.03], "F1": [0.11, -0.11]}, "with_spin_orbit": {"sizes_of_spin_moments_μB": {"Ru": 1.14}}, "without_it_on_the_same_k_points": {"sizes_of_spin_moments_μB": {"Ru": 1.15}}, "list_of_orders_from_another_structure_or_filling": [{"order": "spins opposed in 7/12 of the Ru–Ru pairs at 5.96 Å", "energy_meV_per_magnetic_atom": -183}, {"order": "the ground state's order (spins opposed in 2/3 of the Ru–Ru pairs at 5.96 Å)", "energy_meV_per_magnetic_atom": -162}, {"order": "spins opposed in half of the Ru–Ru pairs at 5.96 Å", "energy_meV_per_magnetic_atom": -52}, {"order": "parallel spins", "energy_meV_per_magnetic_atom": 0}]}, "ground_state": {"method": "r²SCAN", "program": "dft", "energy_above_hull_meV_per_atom": 23}, "notes_on_the_results": {"notes": ["By their coarse meshes of k-points, the list's energies can be several meV off.", "The crystal's relaxation began in space group F-43m with 9 atoms in the primitive cell, and didn't keep that symmetry.", "Spins are opposed in all of the Ru–Ru pairs at 5.90 Å and in none at 6.12 Å. The spins form alternating (001) layers, 4.0 Å apart. In the usual cubic axes of the undistorted crystal, they are (100) layers.", "This is the lowest state found from nine collinear starts. The list's distances and energies, per Ru, are from rougher runs with fewer k-points, on the structure to which parallel spins first relaxed. With the two compared states relaxed and with the full k-points, this state lies 1.3 meV per Ru below parallel spins. The order that is lowest in the list ends 0.3 meV per Ru above this one. The list leaves out the state without moments, which lies at +778. In the list, the states at −52 and 0 are metals.", "The starting structure's symmetry leaves electrons in a partly filled degenerate level, which this order's lower symmetry splits. Parallel spins weren't found with the same distortion, so the small difference between the two may hold more than a coupling of the spins.", "The list is from before parallel spins gained 228 meV per Ru, so its differences hold much of that gain, and aren't couplings of the spins.", "Without a U, the gap in r²SCAN of a compound with moments on an open d shell can be several times too narrow."]}}